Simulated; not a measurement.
{"formula": "BiZnInS4", "space_group": "Imma", "property": "Bader charges", "method": {"name": "r²SCAN, with Bader's analysis of the density", "program": "our DFT code", "known_error": "In our tests on over 100 crystals, our DFT code's and VASP's mean charges of an element differed by 0.01 e in the median, and by about 0.3 e at most, in perchlorates, where our DFT code's match a calculation with all the electrons."}, "notes": ["A Bader charge is not an oxidation state: in a salt it's usually smaller, and in an alloy it also counts how the atoms share the space.", "Our own script averages the atoms' charges, and gives any maximum of the density on a bond between two like atoms of a non-metal or metalloid to those atoms.", "The values leave out spin–orbit coupling."], "caution": "The crystal's structure or ground state is in some doubt; see the notes after the results.", "values": {"mean_charges_e": {"Bi": 1.4, "Zn": 1.01, "In": 1.45, "S": -0.97}, "mean_basin_volumes_Å3": {"Bi": 20.8, "Zn": 14.5, "In": 15.4, "S": 28.1}}, "structure": {"cell": {"a": 7.667, "b": 7.771, "c": 10.941}, "sites": [["Bi", "4c", 0.25, 0.25, 0.25], ["Zn", "4e", 0, 0.25, 0.6277], ["In", "4a", 0, 0, 0], ["S", "8h", 0, 0.0084, 0.7586], ["S", "8i", 0.2382, 0.25, 0.9949]], "relaxed_in": "r²SCAN", "starting_structure": "a calculated one from the Alexandria database"}, "ground_state": {"method": "r²SCAN", "program": "our DFT code", "energy_above_hull_meV_per_atom": 71, "magnetic_order": "none"}, "notes_on_the_results": {"notes": ["The remaining notes are on the crystal's structure and ground state.", "Spin–orbit coupling narrows the gap in r²SCAN little, if at all. In our tests on such compounds of Pb, Bi or Po, that gap was typically 20 to 30% narrower than HSE06's, which may itself be too wide."]}, "run_times": {"this_property": ["Our DFT code, r²SCAN single point with Bader charges (14 atoms, 5×5×5 k-mesh): 26 s on 4 vCPUs (AMD EPYC)."]}}